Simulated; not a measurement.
{"formula": "Rb5Br4Cl", "space_group": "I4/mmm", "property": "electric field gradients and quadrupole couplings", "method": {"name": "r²SCAN+rVV10", "program": "dft", "known_error": "In our tests on 74 crystals, 83 quadrupole couplings of various elements lay typically 10% from the measured ones, and within 25% four times in five, though small ones can be far off."}, "notes": ["The gradients are for atoms at rest. Vzz is the tensor's principal value of largest size. A coupling is the size of eQVzz/h, for the isotope's tabulated quadrupole moment Q (Stone, IAEA, INDC(NDS)-0833, 2021). A site's number counts its element's sites in the structure's order.", "The remaining notes are on the crystal's structure and ground state.", "The gap of a halide in r²SCAN+rVV10 is typically 25 to 35% too narrow, by our tests."], "values": {"sites": {"Rb1": {"Vzz_1e21_V_per_m2": -1.23, "asymmetry": 0.0, "isotope": "87Rb", "quadrupole_coupling_size_MHz": 3.96, "highest_NQR_line_MHz": 1.98}, "Rb2": {"Vzz_1e21_V_per_m2": 0.36, "asymmetry": 0.0, "isotope": "87Rb", "quadrupole_coupling_size_MHz": 1.17, "highest_NQR_line_MHz": 0.585}, "Rb3": {"Vzz_1e21_V_per_m2": 0.054, "asymmetry": 0.0, "isotope": "87Rb", "quadrupole_coupling_size_MHz": 0.174, "highest_NQR_line_MHz": 0.087}, "Br1": {"Vzz_1e21_V_per_m2": 0.0}, "Br2": {"Vzz_1e21_V_per_m2": 0.4, "asymmetry": 0.0, "isotope": "79Br", "quadrupole_coupling_size_MHz": 2.95, "highest_NQR_line_MHz": 1.47}, "Cl": {"Vzz_1e21_V_per_m2": -0.43, "asymmetry": 0.0, "Vzz_axis": "along c (towards a neighbouring Rb)", "isotope": "35Cl", "quadrupole_coupling_size_MHz": 0.843, "highest_NQR_line_MHz": 0.422}}}, "structure": {"cell": {"a": 4.805, "c": 33.927}, "sites": [["Rb", "2a", 0, 0, 0], ["Rb", "4e", 0, 0, 0.2], ["Rb", "4e", 0, 0, 0.4027], ["Br", "4e", 0, 0, 0.0994], ["Br", "4e", 0, 0, 0.3011], ["Cl", "2b", 0, 0, 0.5]], "relaxed_in": "r²SCAN+rVV10", "starting_structure": "a calculated one from the Alexandria database"}, "ground_state": {"method": "r²SCAN+rVV10", "program": "dft", "energy_above_hull_meV_per_atom": 8, "magnetic_order": "none"}, "notes_on_the_results": {"notes": ["By Löwdin's projections, Cl's p orbital along the axis of Vzz holds 1.94 electrons, and the two across it 1.94 each on average. These counts move charge from anions to cations, so they compare only between sites with like neighbours, and to about 0.03 electron. In our tests an imbalance of under 0.2 electron followed the gradient poorly.", "At Br1, Vzz is under 0.005 in size, and is counted as zero."]}, "run_times": {"this_property": ["r²SCAN+rVV10 single point with electric field gradients (10 atoms, 128 k-points): 20 s on 4 vCPUs (Intel Xeon).", "r²SCAN+rVV10 single point (10 atoms, 128 k-points): 31 s on 4 vCPUs (Intel Xeon).", "Together these used 3.4 vCPU-minutes."]}}